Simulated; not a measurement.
{"formula": "MnH2CPO6", "space_group": "C2/m", "property": "band gap", "method": {"name": "HSE06, without phonons or spin–orbit coupling", "program": "dft", "known_error": "We have no test on such salts of divalent manganese, and in our tests on ten ionic halides without moments, to which it gave 4 to 6 eV, HSE06 was 1.1 to 2.6 eV narrower than the measured band gap."}, "notes": ["Whether the gap is direct is judged in the zone of the magnetic cell, which is twice as large as the crystal's primitive cell and folds its bands.", "Excitations within a partly filled d shell can absorb light far below this gap.", "The remaining notes are on the crystal's structure and ground state.", "r²SCAN+U can choose the wrong magnetic order, or give one to a crystal that really has none."], "structure": {"cell": {"a": 5.999, "b": 15.053, "c": 5.517, "beta": 111.87}, "sites": [["Mn", "4g", 0, 0.1922, 0], ["H", "8j", 0.2213, 0.4049, 0.3228], ["C", "4i", 0.103, 0, 0.9478], ["P", "4h", 0, 0.329, 0.5], ["O", "8j", 0.1114, 0.2758, 0.7503], ["O", "8j", 0.1787, 0.0744, 0.9106], ["O", "8j", 0.2084, 0.39, 0.4926]], "relaxed_in": "r²SCAN+U (U = 1.7 eV on Mn)", "starting_structure": "a measured one from the Crystallography Open Database"}, "values": {"band_gap_eV": 4.52, "gap_type": "indirect, but nearly direct", "least_direct_gap_eV": 4.54, "sizes_of_the_largest_moments_within_atomic_spheres_μB": {"Mn": 4.29}}, "ground_state": {"method": "r²SCAN+U", "program": "dft", "energy_above_hull_meV_per_atom": 25, "band_gap_eV": 3.31, "magnetic_order": "antiferromagnetic"}, "run_times": {"this_property": ["HSE06 single point with band energies (44 atoms, 12 k-points, bands at 5 k-points, spin-polarised): 76 s on 16 vCPUs (AMD EPYC)."]}}